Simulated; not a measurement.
{"formula": "CuGaZrTe3", "space_group": "P2_1/m", "property": "orbital make-up of the electronic states", "method": {"name": "r²SCAN+rVV10, with Löwdin's projections of the states", "program": "our DFT code", "known_error": "In our tests on 61 crystals, our DFT code and VASP agreed within 0.05 eV on a centre and 1 point on a share nine times in ten, but another choice of orbitals often changes a share by 10 to 60% of itself, and typically moves a centre by 0.1 eV, or by 0.3 for an early metal's d and 0.7 for a metal's p."}, "notes": ["Our DFT code projects the states on free atoms' orbitals, made orthogonal by Löwdin's method, and our own script averages over energy, so counts and shares are approximate.", "A shell's centre is the mean energy of the middle 80% of its filled states, over all its element's atoms, and its marks are the means around their 10% and 90% points. Its count includes its share of the bonds, so a formally empty shell has one too.", "The shares of the highest filled and the lowest empty state are means over any states that are degenerate with them. Those within 0.3 eV can differ, since a flatter band nearby can outweigh that state.", "The rest of the states lies in shells that aren't named, such as most elements' outer s, or in no orbital, as between the atoms. Most metals' empty p shells aren't projected on, so their neighbours' counts and shares take in part of that weight.", "These states are calculated without spin–orbit coupling, which would split Te 5p, and could mix or swap the make-up of the band edges.", "The remaining notes are on the crystal's structure and ground state.", "r²SCAN+rVV10 puts Cu's and Ag's filled d levels too high, so such a compound's gap is typically 0.6 to 1.1 eV too narrow, and can close."], "structure": {"cell": {"a": 8.662, "b": 4.022, "c": 9.548, "beta": 106.92}, "sites": [["Cu", "2e", 0.0816, 0.25, 0.0907], ["Ga", "2e", 0.2133, 0.25, 0.7479], ["Zr", "2e", 0.692, 0.25, 0.677], ["Te", "2e", 0.0864, 0.25, 0.3642], ["Te", "2e", 0.5615, 0.25, 0.3479], ["Te", "2e", 0.7605, 0.25, 0.9843]], "relaxed_in": "r²SCAN+rVV10", "starting_structure": "a calculated one from the Alexandria database"}, "values": {"filled_shells": {"Cu 3d": {"electrons_per_atom": 9.8, "centre_eV": -3.02, "lower_mark_eV": -4.1, "upper_mark_eV": -1.8}, "Ga 4s": {"electrons_per_atom": 1.8, "centre_eV": -4.76, "lower_mark_eV": -7.2, "upper_mark_eV": -1.3}, "Ga 4p": {"electrons_per_atom": 1.3, "centre_eV": null, "lower_mark_eV": null, "upper_mark_eV": -1.8}, "Zr 4d": {"electrons_per_atom": 2.9, "centre_eV": -3.02, "lower_mark_eV": null, "upper_mark_eV": -1.1}, "Te 5s": {"electrons_per_atom": 1.7, "centre_eV": -11.69, "lower_mark_eV": -12.4, "upper_mark_eV": -8.5}, "Te 5p": {"electrons_per_atom": 4.4, "centre_eV": -3.22, "lower_mark_eV": -5.6, "upper_mark_eV": -1.2}}, "shares_within_0.3_eV_of_the_valence_band_top_percent": {"Te 5p": 51, "Zr 4d": 20, "Ga 4s": 13, "Cu 3d": 9, "Ga 4p": 2, "Te 5s": 1, "the rest": 2}, "shares_within_0.3_eV_of_the_conduction_band_bottom_percent": {"Zr 4d": 70, "Te 5p": 16, "Ga 4s": 3, "Ga 4p": 3, "Te 5s": 2, "Cu 3d": 2, "the rest": 5}, "shares_of_the_highest_filled_state_percent": {"Zr 4d": 39, "Te 5p": 38, "Ga 4s": 12, "Cu 3d": 6, "Te 5s": 1, "Ga 4p": 1, "the rest": 4}, "shares_of_the_lowest_empty_state_percent": {"Zr 4d": 75, "Te 5p": 11, "Ga 4p": 2, "Cu 3d": 2, "Te 5s": 2, "Ga 4s": 1, "the rest": 6}}, "ground_state": {"method": "r²SCAN+rVV10", "program": "our DFT code", "energy_above_hull_meV_per_atom": 124, "magnetic_order": "none"}, "notes_on_the_results": {"notes": ["Part of Ga 4p lies far down, among the s bands, which pull its lower mark down to −11.9 eV, and can pull its centre too, which comes out at −5.24 eV, so neither is given as a value.", "Part of Zr 4d lies far down, among the s bands, which pull its lower mark down to −7.8 eV, so that isn't given as a value.", "Energies are from the valence-band top, and states are counted down to −12 eV, or −17 for Ga 4s, Ga 4p, Zr 4d, Te 5s and Te 5p. A shell may have gaps between its marks, so its centre is a mean and needn't be a level. Weight in a distant band can pull a mark far out, and the centre too.", "The remaining notes are on the crystal's structure and ground state.", "Spin–orbit coupling takes the ground state's density of states at the Fermi level from 0.00 to 0.03 per eV per atom."]}, "run_times": {"this_property": ["Our DFT code, r²SCAN+rVV10 single point with density of states (12 atoms, 112 k-points, 588-point k-mesh for the density of states): 52 s on 16 vCPUs (AMD EPYC)."]}}